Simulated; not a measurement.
{"formula": "Ba2FeSnO6", "space_group": "P4/mmm", "property": "relaxed structure and formation energy", "method": {"name": "r²SCAN+U (U = 2.5 eV on Fe)", "program": "dft", "known_error": "On oxides and halides with a U in our tests, it missed measured formation enthalpies by 0.03 eV per atom and volumes by 1% on average. Its competing phases and elements may have used any of our builds. Put on one zero, their energies agreed within 0.13 meV per atom in nine of ten, but about one magnetic run in fifty ended in another state."}, "notes": ["A learned potential took the relaxation's first steps, and DFT finished it. No distortion of lower symmetry was looked for, except any that an order of spins or orbitals brings, so the crystal may be unstable against one.", "The values with spin–orbit coupling rest on a further run, with no atom moved and the spins started along c. All the others leave it out.", "The hull is built from a list of measured and predicted phases of these elements, in the same method. Most of those were relaxed by a learned potential and then loosely by DFT, which in a few left the potential's cell as it was.", "The energies of the metals with a U, and of O₂, F₂ and Cl₂, each have a shift that is fitted to measured formation enthalpies.", "The states at the Fermi level are averaged over about 0.1 eV.", "A label such as O1 counts that element's sites, in the structure's order.", "The formation energy is relative to bcc Ba, Fe's fitted energy, grey Sn and O₂'s fitted energy.", "Our list of phases has no other structure of this formula, so none was compared.", "r²SCAN+U can choose the wrong magnetic order, or give one to a crystal that really has none."], "caution": "Some of these results are doubtful; see the notes after them.", "structure": {"cell": {"a": 4.067, "c": 8.042}, "sites": [["Ba", "2g", 0, 0, 0.2382], ["Fe", "1c", 0.5, 0.5, 0], ["Sn", "1d", 0.5, 0.5, 0.5], ["O", "2e", 0, 0.5, 0.5], ["O", "2f", 0, 0.5, 0], ["O", "2h", 0.5, 0.5, 0.2389]], "relaxed_in": "r²SCAN+U (U = 2.5 eV on Fe)", "before_relaxation": {"source": "a calculated one, made by putting other elements into a structure from the Materials Project or the Crystallography Open Database and relaxing it with the learned potential PET-OMat", "space_group": "P4/mmm", "cell": {"a": 4.129, "c": 8.193}, "sites": [["Ba", "2g", 0, 0, 0.2396], ["Fe", "1c", 0.5, 0.5, 0], ["Sn", "1d", 0.5, 0.5, 0.5], ["O", "2e", 0, 0.5, 0.5], ["O", "2f", 0, 0.5, 0], ["O", "2h", 0.5, 0.5, 0.2417]]}}, "values": {"formation_energy_eV_per_atom": -2.339, "energy_above_hull_meV_per_atom": 41, "band_gap_eV": 0.0, "states_at_fermi_level_per_eV_per_atom": 0.1, "unenhanced_sommerfeld_coefficient_mJ_per_K2_per_mol_of_atoms": 0.24, "density_g_per_cm3": 6.81, "volume_Å3_per_atom": 13.3, "magnetic_order": "ferromagnetic", "kind_of_order_is_decided_in_this_method": false, "net_moment_μB_per_formula_unit": 4.0, "formation_energy_with_spin_orbit_eV_per_atom": -2.336, "band_gap_with_spin_orbit_eV": 0.0, "states_at_fermi_level_with_spin_orbit_per_eV_per_atom": 0.1, "dimensions_of_bonding": 3, "is_polar": false, "nearest_neighbours_Å": {"Fe–O": 1.92, "Sn–O": 2.03, "Ba–O": 2.79}, "neighbours": {"Ba": "12 O (4 at 2.79, 4 at 2.88 and 4 at 2.93 Å) [BaO₁₂ cuboctahedron]", "Fe": "6 O (2 at 1.92 and 4 at 2.03 Å) [FeO₆ octahedron]", "Sn": "6 O (4 at 2.03 and 2 at 2.10 Å) [SnO₆ octahedron]", "O1": "2 Sn at 2.03 Å (180° apart) and 4 Ba at 2.93 Å", "O2": "2 Fe at 2.03 Å (180° apart) and 4 Ba at 2.79 Å", "O3": "1 Fe at 1.92 Å, 1 Sn at 2.10 Å (Fe–O–Sn 180°) and 4 Ba at 2.88 Å"}, "shortest_distances_of_other_pairs_Å": {"Ba–Fe": 3.46, "Ba–Sn": 3.56, "Ba–Ba": 3.83}, "lowest_mixture_of_other_formulas": [{"formula": "BaFeO3", "space_group": "R3m", "share_of_atoms": 0.5, "formation_energy_eV_per_atom": -2.208}, {"formula": "BaSnO3", "space_group": "Pm-3m", "share_of_atoms": 0.5, "formation_energy_eV_per_atom": -2.552, "structure_is_from": "the Materials Project"}], "energy_above_that_mixture_meV_per_atom": 41}, "notes_on_the_results": {"notes": ["Through its 12 O, Ba shares faces with 6 Ba, 4 Fe and 4 Sn, and corners with 12 Ba. Through its 6 O, Fe shares faces with 8 Ba, and corners with 4 Fe (Fe–O–Fe 180°) and 2 Sn. Through its 6 O, Sn shares faces with 8 Ba, and corners with 2 Fe and 4 Sn (Sn–O–Sn 180°).", "The magnetic order is undecided, since the lowest states are too close to rank with confidence.", "The Fe ions lie on a symmetry axis and, by a rough count from the net moment, may have their d level partly filled, and no run started from a Jahn–Teller distortion that alternates from ion to ion. So r²SCAN+U could have missed a gap that needs such a distortion, or an order of the orbitals or charges.", "Occupations of the d shells' natural orbitals, out of 1 for each spin, with U = 2.5 eV on Fe: Fe, majority 1.00 × 3, 0.91, 0.88 and minority 0.29, 0.26, 0.16 × 2, 0.15.", "The electrons with a U may settle in several states, and this is the lowest that a search found in this cell.", "Its electrons could fill whole bands, but these overlap the next by at least 1.53 eV.", "The crystal comes out as a metal with its U, which suits insulators: a U favours moments, and an order of charges or orbitals that would open a gap can be missed."]}, "run_times": {"relaxation_and_ground_state": ["r²SCAN+U single point, 15 runs (spin-polarised): from 5 s (10 atoms, 64 k-points) to 74 s (20 atoms, 432 k-points) on 4 vCPUs, summing to 4.7 min.", "r²SCAN+U single point, 2 runs (40 atoms, spin-polarised): 4 s (32 k-points, light settings) and 5 s (216 k-points) on one H100 GPU.", "r²SCAN+U search for the lowest filling of the orbitals, 2 runs (10 atoms, 18 k-points, spin-polarised, light settings): 4 to 10 s each on 4 vCPUs (Intel Xeon).", "r²SCAN+U relaxation (10 atoms, 294 k-points, spin-polarised, 6 steps): 27 s on 4 vCPUs (Intel Xeon 6975P-C).", "r²SCAN+U relaxation (40 atoms, 80 k-points, spin-polarised, 6 steps): 6 s on one H100 GPU.", "r²SCAN+U single point (10 atoms, 128 k-points, light settings): 14 s on 4 vCPUs (Intel Xeon Platinum 8259CL).", "r²SCAN+U single point with band energies, 2 runs (10 atoms, 864 k-points, spin-polarised): 47 s (bands at 160 k-points) and 55 s (bands at 27 k-points) on 4 vCPUs.", "r²SCAN+U single point with density of states (10 atoms, 128 k-points, 1,024-point k-mesh for the density of states, spin-polarised): 24 s on 4 vCPUs (AMD EPYC 9R45).", "r²SCAN+U+SOC single point with density of states (10 atoms, 128 k-points, 1,024-point k-mesh for the density of states): 54 s on 16 vCPUs (AMD EPYC).", "Together these used 45 vCPU-minutes and 14 s of an H100."]}}